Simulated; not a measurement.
{"formula": "NaLi2Sb3S6", "space_group": "C2/m", "property": "refractive index and optical absorption", "method": {"name": "r²SCAN by independent particles, moved to HSE06's gap, without excitons, local fields, phonons or spin–orbit coupling", "program": "dft", "known_error": "In our tests on 54 crystals with direct gaps over 1.2 eV, it missed the refractive index measured below the gap by 3% on average, while Abbe numbers were about a quarter too high, and absorption near the edge was often only half the measured."}, "notes": ["If p, d or f levels of Sb form a band edge, spin–orbit coupling mixes them, which can brighten a weak or forbidden transition, though not one that parity forbids, and can shrink the spread between polarisations.", "The onsets share the error of HSE06's gap. In our tests on 150 semiconductors to which it gave 1 to 4 eV, HSE06 missed the measured gap by 0.3 eV on average, and was up to about 1 eV too narrow in ionic ones.", "Coordinates of k are in the reciprocal axes of the conventional cell."], "caution": "Some of these results are doubtful; see the notes after them.", "values": {"refractive_index_at_long_wavelengths": 3.1, "electronic_permittivity": 9.63, "refractive_index_at_589_nm": 3.71, "refractive_index_at_589_nm_by_polarisation": {"at 36° from a": 3.25, "at 48° from c": 3.83, "along b": 4.02}, "birefringence_at_long_wavelengths": 0.314, "birefringence_at_589_nm": 0.774, "abbe_number": null, "onset_of_direct_absorption_at_1_per_μm_eV": 1.84, "onset_above_band_gap_eV": 0.38, "onset_of_direct_absorption_at_10_per_μm_eV": 2.51, "direct_absorption_at_589_nm_per_μm": 3.0, "efficiency_of_an_ideal_solar_cell_0.5_μm_thick_by_direct_absorption_percent": 21.1}, "structure": {"cell": {"a": 17.074, "b": 3.912, "c": 7.943, "beta": 101.86}, "sites": [["Na", "2a", 0, 0, 0], ["Li", "4i", 0.3372, 0, 0.6893], ["Sb", "2c", 0, 0, 0.5], ["Sb", "4i", 0.3288, 0, 0.1718], ["S", "4i", 0.1695, 0, 0.599], ["S", "4i", 0.1783, 0, 0.1065], ["S", "4i", 0.4873, 0, 0.7334]], "relaxed_in": "r²SCAN", "starting_structure": "a calculated one from the Alexandria database"}, "ground_state": {"method": "r²SCAN", "program": "dft", "energy_above_hull_meV_per_atom": 60, "magnetic_order": "none"}, "notes_on_the_results": {"notes": ["Every transition is moved up by 0.32 eV, which makes the least direct gap 1.61 eV, as in HSE06. The band gap in HSE06 is 1.46 eV, and without phonons nothing is absorbed between the two.", "The transition across r²SCAN's least direct gap, at the zone-boundary point k = (1, 0, −0.5), is weak: its Kane energy 2|p|²/m is 0.57 eV, as a mean over polarisations. The first transition at that point whose mean Kane energy is 1 eV or more lies 1.21 eV higher.", "Some polarisation reaches 1 per μm at 1.64 eV, and at 2.06 eV all of them do, a spread of 0.42 eV. The first polarisation lies at 21° from c and the last at 40° from a, 83° apart.", "Up to 9 eV, the mean ε₂, smoothed by 0.1 eV, has a peak of 17 at 4.3 eV.", "Light of 589 nm lies above the direct gap, so the index there is the real part of a complex one, which we haven't tested and which can change fast with the wavelength. The mean index rises by 0.4098 from 656 to 486 nm, for an Abbe number of 6.6, which doesn't count, since the crystal absorbs at or near those wavelengths.", "Sunlight (AM1.5G) offers 30.4 mA/cm² above the band gap of 1.46 eV, of which a film 500 nm thick on a mirror, with no reflection at its front, absorbs 19.8 by direct transitions. With only the radiative loss of a perfect absorber with that gap, a film's efficiency would be 21.1%.", "Spin–orbit coupling, which is left out, narrows the least direct gap by 0.07 eV, and may move the onsets by as much.", "The remaining notes are on the crystal's structure and ground state.", "Without spin–orbit coupling, a narrow gap in r²SCAN of a compound of Sb, Te, Hg or Tl can be too wide as well as too narrow."]}, "run_times": {"this_property": ["HSE06 single point with band energies (12 atoms, 80 k-points, bands at 3 k-points): 52 s on 16 vCPUs (Intel Xeon).", "r²SCAN single point with independent-particle optics (12 atoms, 80 k-points, 98 bands, k·p interpolation between the k-points): 87 s on 4 vCPUs (Intel Xeon).", "r²SCAN single point with independent-particle optics (12 atoms, 80 k-points, 1 k-point for the optics, 18 empty bands): 31 s on 4 vCPUs (Intel Xeon).", "Together these used 22 vCPU-minutes."]}}